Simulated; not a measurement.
{"series": "A molecule breaks one of a surface atom's bonds (the etchant: H₂O; the proton's relay: none; the surface: Si(111), with one H on each top Si atom; the site: 1; the atom's end groups at first: (OH); the kind of bond: one to the solid; the earlier steps' gas: H₂O)", "what_changes": "the number of earlier steps on that atom", "about": "These values are gathered from the members' own records, and the series may have further members that aren't given here. A pair of members is compared in the methods that have both. The methods disagree on it if two put it in opposite orders, each by more than any stated margin, and it's otherwise too close to tell if one is within that margin. Signs are counted likewise. A percentage is null where the mean size is within the margin. Agreement between methods doesn't show that they're right.", "quantities": [{"quantity": "the barrier from the lowest earlier minimum on the surface to the saddle, in eV", "methods_and_checks": ["Plane-wave PAW DFT on slabs in VASP 6.6.1, with no zero-point terms. A learned potential proposed the structures, r²SCAN+rVV10 converged them, and any other method is a single point on those. Where 17 saddles from the same search were set against experiments, mostly for small molecules on silicon and metals, r²SCAN+rVV10's energy from the gas was off by 0.38 eV on average (70% of their mean size), and too low in 16. Against seven measured activation energies of eliminations from silanes, halodisilanes and germanes in the gas, r²SCAN+rVV10 with zero-point terms was off by 0.18 eV on average (8%), and missed our mark on the changes between like reactions (0.28 eV off, or about 100% of their mean size). On those molecules ωB97M-V (7%) and CCSD(T) (5%) met our marks. The highest step of one atom's removal didn't predict the measured activation energies of eight whole etches of Si and SiO₂, and missed our mark. Three of those, all by halogens or their atoms, had a stage for which no path to a stable product was found, and the other five were off by 0.8 eV on average (about 80%). These checks, and any counts of repeated searches, are from calculations in our DFT code, another code. The quickest 26 of 28 steps that were searched afresh in both codes had the same sort of outcome, though in one a search found only a part of the path. Their r²SCAN+rVV10 barriers and other energies differed by a mean 0.018 eV (under 2%), and by at most 0.05 eV but for two reaction energies (0.13 and 0.28 eV), whose searches probably found different products. The other 2 weren't compared. RPBE has no dispersion term, so can put a state that dispersion binds, as it does a large adsorbed molecule, far too high. The methods' agreement is therefore also counted without it. A value “on a cluster” is a hybrid's on the slab, corrected to the named method on a cluster that is cut from it, and so isn't independent of that hybrid's."], "members": [{"member": "0, (*Si)₃Si(OH), bond to *Si (a back bond)", "r²SCAN+rVV10": 1.95, "CCSD(T) on a cluster": 2.18, "HSE06-D3(BJ)": 2.07, "rev-vdW-DF2": 1.94, "RPBE": 2.21, "ωB97M-V on a cluster": 2.05}, {"member": "1, (*Si)₂Si(OH)₂, bond to *Si (a back bond)", "r²SCAN+rVV10": 1.32, "CCSD(T) on a cluster": 1.46, "HSE06-D3(BJ)": 1.32, "rev-vdW-DF2": 1.34, "RPBE": 1.57, "ωB97M-V on a cluster": 1.33}, {"member": "2, (*Si)Si(OH)₃, bond to *Si (a back bond)", "note": "Earlier steps left its group in a pit, and the value includes the relief of any strain there.", "r²SCAN+rVV10": 1.39, "CCSD(T) on a cluster": 1.51, "HSE06-D3(BJ)": 1.39, "rev-vdW-DF2": 1.37, "RPBE": 1.44, "ωB97M-V on a cluster": 1.4}], "agreement": {"margin": 0.03, "all methods but CCSD(T) on a cluster and RPBE and ωB97M-V on a cluster": {"on_each_member's_sign": {"agree": 3, "disagree": 0}, "on_each_pair's_order": {"agree": 2, "disagree": 0, "too_close_to_tell": 1}}, "all methods": {"on_each_member's_sign": {"agree": 3, "disagree": 0}, "on_each_pair's_order": {"agree": 2, "disagree": 1}}, "HSE06-D3(BJ) against r²SCAN+rVV10": {"on_each_member's_sign": {"agree": 3, "disagree": 0}, "on_each_pair's_order": {"agree": 3, "disagree": 0}, "mean_difference": 0.04, "mean_absolute_difference_as_percent_of_the_mean_size": 2.6, "mean_absolute_difference_in_changes_between_members_as_percent_of_their_mean_size": 19.0}, "rev-vdW-DF2 against r²SCAN+rVV10": {"on_each_member's_sign": {"agree": 3, "disagree": 0}, "on_each_pair's_order": {"agree": 2, "disagree": 0, "too_close_to_tell": 1}, "mean_difference": -0.00333, "mean_absolute_difference_as_percent_of_the_mean_size": 1.1, "mean_absolute_difference_in_changes_between_members_as_percent_of_their_mean_size": 6.3}, "CCSD(T) on a cluster against r²SCAN+rVV10": {"on_each_member's_sign": {"agree": 3, "disagree": 0}, "on_each_pair's_order": {"agree": 3, "disagree": 0}, "mean_difference": 0.163, "mean_absolute_difference_as_percent_of_the_mean_size": 10.5, "mean_absolute_difference_in_changes_between_members_as_percent_of_their_mean_size": 17.5}, "RPBE against r²SCAN+rVV10": {"on_each_member's_sign": {"agree": 3, "disagree": 0}, "on_each_pair's_order": {"agree": 2, "disagree": 1}, "mean_difference": 0.187, "mean_absolute_difference_as_percent_of_the_mean_size": 12.0, "mean_absolute_difference_in_changes_between_members_as_percent_of_their_mean_size": 33.3}, "ωB97M-V on a cluster against r²SCAN+rVV10": {"on_each_member's_sign": {"agree": 3, "disagree": 0}, "on_each_pair's_order": {"agree": 3, "disagree": 0}, "mean_difference": 0.04, "mean_absolute_difference_as_percent_of_the_mean_size": 2.6, "mean_absolute_difference_in_changes_between_members_as_percent_of_their_mean_size": 14.3}}}, {"quantity": "the largest rise on the whole way from the reactants to the products, any desorption included, in eV", "methods_and_checks": ["Plane-wave PAW DFT on slabs in VASP 6.6.1, with no zero-point terms. A learned potential proposed the structures, r²SCAN+rVV10 converged them, and any other method is a single point on those. Where 17 saddles from the same search were set against experiments, mostly for small molecules on silicon and metals, r²SCAN+rVV10's energy from the gas was off by 0.38 eV on average (70% of their mean size), and too low in 16. Against seven measured activation energies of eliminations from silanes, halodisilanes and germanes in the gas, r²SCAN+rVV10 with zero-point terms was off by 0.18 eV on average (8%), and missed our mark on the changes between like reactions (0.28 eV off, or about 100% of their mean size). On those molecules ωB97M-V (7%) and CCSD(T) (5%) met our marks. The highest step of one atom's removal didn't predict the measured activation energies of eight whole etches of Si and SiO₂, and missed our mark. Three of those, all by halogens or their atoms, had a stage for which no path to a stable product was found, and the other five were off by 0.8 eV on average (about 80%). These checks, and any counts of repeated searches, are from calculations in our DFT code, another code. The quickest 26 of 28 steps that were searched afresh in both codes had the same sort of outcome, though in one a search found only a part of the path. Their r²SCAN+rVV10 barriers and other energies differed by a mean 0.018 eV (under 2%), and by at most 0.05 eV but for two reaction energies (0.13 and 0.28 eV), whose searches probably found different products. The other 2 weren't compared. RPBE has no dispersion term, so can put a state that dispersion binds, as it does a large adsorbed molecule, far too high. The methods' agreement is therefore also counted without it. A value “on a cluster” is a hybrid's on the slab, corrected to the named method on a cluster that is cut from it, and so isn't independent of that hybrid's."], "members": [{"member": "0, (*Si)₃Si(OH), bond to *Si (a back bond)", "r²SCAN+rVV10": 1.95, "CCSD(T) on a cluster": 2.18, "HSE06-D3(BJ)": 2.07, "rev-vdW-DF2": 1.94, "RPBE": 2.21, "ωB97M-V on a cluster": 2.05}, {"member": "1, (*Si)₂Si(OH)₂, bond to *Si (a back bond)", "r²SCAN+rVV10": 1.32, "CCSD(T) on a cluster": 1.46, "HSE06-D3(BJ)": 1.32, "rev-vdW-DF2": 1.34, "RPBE": 1.57, "ωB97M-V on a cluster": 1.33}, {"member": "2, (*Si)Si(OH)₃, bond to *Si (a back bond)", "note": "Earlier steps left its group in a pit, and the value includes the relief of any strain there.", "r²SCAN+rVV10": 1.39, "CCSD(T) on a cluster": 1.51, "HSE06-D3(BJ)": 1.39, "rev-vdW-DF2": 1.37, "RPBE": 1.44, "ωB97M-V on a cluster": 1.4}], "agreement": {"margin": 0.03, "all methods but CCSD(T) on a cluster and RPBE and ωB97M-V on a cluster": {"on_each_member's_sign": {"agree": 3, "disagree": 0}, "on_each_pair's_order": {"agree": 2, "disagree": 0, "too_close_to_tell": 1}}, "all methods": {"on_each_member's_sign": {"agree": 3, "disagree": 0}, "on_each_pair's_order": {"agree": 2, "disagree": 1}}, "HSE06-D3(BJ) against r²SCAN+rVV10": {"on_each_member's_sign": {"agree": 3, "disagree": 0}, "on_each_pair's_order": {"agree": 3, "disagree": 0}, "mean_difference": 0.04, "mean_absolute_difference_as_percent_of_the_mean_size": 2.6, "mean_absolute_difference_in_changes_between_members_as_percent_of_their_mean_size": 19.0}, "rev-vdW-DF2 against r²SCAN+rVV10": {"on_each_member's_sign": {"agree": 3, "disagree": 0}, "on_each_pair's_order": {"agree": 2, "disagree": 0, "too_close_to_tell": 1}, "mean_difference": -0.00333, "mean_absolute_difference_as_percent_of_the_mean_size": 1.1, "mean_absolute_difference_in_changes_between_members_as_percent_of_their_mean_size": 6.3}, "CCSD(T) on a cluster against r²SCAN+rVV10": {"on_each_member's_sign": {"agree": 3, "disagree": 0}, "on_each_pair's_order": {"agree": 3, "disagree": 0}, "mean_difference": 0.163, "mean_absolute_difference_as_percent_of_the_mean_size": 10.5, "mean_absolute_difference_in_changes_between_members_as_percent_of_their_mean_size": 17.5}, "RPBE against r²SCAN+rVV10": {"on_each_member's_sign": {"agree": 3, "disagree": 0}, "on_each_pair's_order": {"agree": 2, "disagree": 1}, "mean_difference": 0.187, "mean_absolute_difference_as_percent_of_the_mean_size": 12.0, "mean_absolute_difference_in_changes_between_members_as_percent_of_their_mean_size": 33.3}, "ωB97M-V on a cluster against r²SCAN+rVV10": {"on_each_member's_sign": {"agree": 3, "disagree": 0}, "on_each_pair's_order": {"agree": 3, "disagree": 0}, "mean_difference": 0.04, "mean_absolute_difference_as_percent_of_the_mean_size": 2.6, "mean_absolute_difference_in_changes_between_members_as_percent_of_their_mean_size": 14.3}}}, {"quantity": "the saddle's energy from the gas, in eV", "methods_and_checks": ["Plane-wave PAW DFT on slabs in VASP 6.6.1, with no zero-point terms. A learned potential proposed the structures, r²SCAN+rVV10 converged them, and any other method is a single point on those. Where 17 saddles from the same search were set against experiments, mostly for small molecules on silicon and metals, r²SCAN+rVV10's energy from the gas was off by 0.38 eV on average (70% of their mean size), and too low in 16. Against seven measured activation energies of eliminations from silanes, halodisilanes and germanes in the gas, r²SCAN+rVV10 with zero-point terms was off by 0.18 eV on average (8%), and missed our mark on the changes between like reactions (0.28 eV off, or about 100% of their mean size). On those molecules ωB97M-V (7%) and CCSD(T) (5%) met our marks. The highest step of one atom's removal didn't predict the measured activation energies of eight whole etches of Si and SiO₂, and missed our mark. Three of those, all by halogens or their atoms, had a stage for which no path to a stable product was found, and the other five were off by 0.8 eV on average (about 80%). These checks, and any counts of repeated searches, are from calculations in our DFT code, another code. The quickest 26 of 28 steps that were searched afresh in both codes had the same sort of outcome, though in one a search found only a part of the path. Their r²SCAN+rVV10 barriers and other energies differed by a mean 0.018 eV (under 2%), and by at most 0.05 eV but for two reaction energies (0.13 and 0.28 eV), whose searches probably found different products. The other 2 weren't compared. RPBE has no dispersion term, so can put a state that dispersion binds, as it does a large adsorbed molecule, far too high. The methods' agreement is therefore also counted without it. A value “on a cluster” is a hybrid's on the slab, corrected to the named method on a cluster that is cut from it, and so isn't independent of that hybrid's."], "members": [{"member": "0, (*Si)₃Si(OH), bond to *Si (a back bond)", "r²SCAN+rVV10": 1.49, "CCSD(T) on a cluster": 1.79, "HSE06-D3(BJ)": 1.62, "rev-vdW-DF2": 1.5, "RPBE": 2.04, "ωB97M-V on a cluster": 1.64}, {"member": "1, (*Si)₂Si(OH)₂, bond to *Si (a back bond)", "r²SCAN+rVV10": 0.83, "CCSD(T) on a cluster": 1.04, "HSE06-D3(BJ)": 0.87, "rev-vdW-DF2": 0.87, "RPBE": 1.34, "ωB97M-V on a cluster": 0.9}, {"member": "2, (*Si)Si(OH)₃, bond to *Si (a back bond)", "note": "Earlier steps left its group in a pit, and the value includes the relief of any strain there.", "r²SCAN+rVV10": 0.87, "CCSD(T) on a cluster": 1.06, "HSE06-D3(BJ)": 0.92, "rev-vdW-DF2": 0.88, "RPBE": 1.23, "ωB97M-V on a cluster": 0.94}], "agreement": {"margin": 0.03, "all methods but CCSD(T) on a cluster and RPBE and ωB97M-V on a cluster": {"on_each_member's_sign": {"agree": 3, "disagree": 0}, "on_each_pair's_order": {"agree": 2, "disagree": 0, "too_close_to_tell": 1}}, "all methods": {"on_each_member's_sign": {"agree": 3, "disagree": 0}, "on_each_pair's_order": {"agree": 2, "disagree": 1}}, "HSE06-D3(BJ) against r²SCAN+rVV10": {"on_each_member's_sign": {"agree": 3, "disagree": 0}, "on_each_pair's_order": {"agree": 3, "disagree": 0}, "mean_difference": 0.0733, "mean_absolute_difference_as_percent_of_the_mean_size": 6.9, "mean_absolute_difference_in_changes_between_members_as_percent_of_their_mean_size": 13.6}, "rev-vdW-DF2 against r²SCAN+rVV10": {"on_each_member's_sign": {"agree": 3, "disagree": 0}, "on_each_pair's_order": {"agree": 2, "disagree": 0, "too_close_to_tell": 1}, "mean_difference": 0.02, "mean_absolute_difference_as_percent_of_the_mean_size": 1.9, "mean_absolute_difference_in_changes_between_members_as_percent_of_their_mean_size": 4.5}, "CCSD(T) on a cluster against r²SCAN+rVV10": {"on_each_member's_sign": {"agree": 3, "disagree": 0}, "on_each_pair's_order": {"agree": 2, "disagree": 0, "too_close_to_tell": 1}, "mean_difference": 0.233, "mean_absolute_difference_as_percent_of_the_mean_size": 21.9, "mean_absolute_difference_in_changes_between_members_as_percent_of_their_mean_size": 16.7}, "RPBE against r²SCAN+rVV10": {"on_each_member's_sign": {"agree": 3, "disagree": 0}, "on_each_pair's_order": {"agree": 2, "disagree": 1}, "mean_difference": 0.473, "mean_absolute_difference_as_percent_of_the_mean_size": 44.5, "mean_absolute_difference_in_changes_between_members_as_percent_of_their_mean_size": 28.8}, "ωB97M-V on a cluster against r²SCAN+rVV10": {"on_each_member's_sign": {"agree": 3, "disagree": 0}, "on_each_pair's_order": {"agree": 3, "disagree": 0}, "mean_difference": 0.0967, "mean_absolute_difference_as_percent_of_the_mean_size": 9.1, "mean_absolute_difference_in_changes_between_members_as_percent_of_their_mean_size": 12.1}}}, {"quantity": "the adsorption energy, in eV", "methods_and_checks": ["Plane-wave PAW DFT on slabs in VASP 6.6.1, with no zero-point terms. A learned potential proposed the structures, r²SCAN+rVV10 converged them, and any other method is a single point on those. Where 17 saddles from the same search were set against experiments, mostly for small molecules on silicon and metals, r²SCAN+rVV10's energy from the gas was off by 0.38 eV on average (70% of their mean size), and too low in 16. Against seven measured activation energies of eliminations from silanes, halodisilanes and germanes in the gas, r²SCAN+rVV10 with zero-point terms was off by 0.18 eV on average (8%), and missed our mark on the changes between like reactions (0.28 eV off, or about 100% of their mean size). On those molecules ωB97M-V (7%) and CCSD(T) (5%) met our marks. The highest step of one atom's removal didn't predict the measured activation energies of eight whole etches of Si and SiO₂, and missed our mark. Three of those, all by halogens or their atoms, had a stage for which no path to a stable product was found, and the other five were off by 0.8 eV on average (about 80%). These checks, and any counts of repeated searches, are from calculations in our DFT code, another code. The quickest 26 of 28 steps that were searched afresh in both codes had the same sort of outcome, though in one a search found only a part of the path. Their r²SCAN+rVV10 barriers and other energies differed by a mean 0.018 eV (under 2%), and by at most 0.05 eV but for two reaction energies (0.13 and 0.28 eV), whose searches probably found different products. The other 2 weren't compared. RPBE has no dispersion term, so can put a state that dispersion binds, as it does a large adsorbed molecule, far too high. The methods' agreement is therefore also counted without it. A value “on a cluster” is a hybrid's on the slab, corrected to the named method on a cluster that is cut from it, and so isn't independent of that hybrid's."], "members": [{"member": "0, (*Si)₃Si(OH), bond to *Si (a back bond)", "r²SCAN+rVV10": -0.46, "CCSD(T) on a cluster": -0.39, "HSE06-D3(BJ)": -0.44, "rev-vdW-DF2": -0.44, "RPBE": -0.16, "ωB97M-V on a cluster": -0.4}, {"member": "1, (*Si)₂Si(OH)₂, bond to *Si (a back bond)", "r²SCAN+rVV10": -0.48, "CCSD(T) on a cluster": -0.42, "HSE06-D3(BJ)": -0.45, "rev-vdW-DF2": -0.46, "RPBE": -0.24, "ωB97M-V on a cluster": -0.43}, {"member": "2, (*Si)Si(OH)₃, bond to *Si (a back bond)", "note": "Earlier steps left its group in a pit, and the value includes the relief of any strain there.", "r²SCAN+rVV10": -0.52, "CCSD(T) on a cluster": -0.44, "HSE06-D3(BJ)": -0.47, "rev-vdW-DF2": -0.48, "RPBE": -0.21, "ωB97M-V on a cluster": -0.47}], "agreement": {"margin": 0.03, "all methods but CCSD(T) on a cluster and RPBE and ωB97M-V on a cluster": {"on_each_member's_sign": {"agree": 3, "disagree": 0}, "on_each_pair's_order": {"agree": 0, "disagree": 0, "too_close_to_tell": 3}}, "all methods": {"on_each_member's_sign": {"agree": 3, "disagree": 0}, "on_each_pair's_order": {"agree": 0, "disagree": 0, "too_close_to_tell": 3}}, "HSE06-D3(BJ) against r²SCAN+rVV10": {"on_each_member's_sign": {"agree": 3, "disagree": 0}, "on_each_pair's_order": {"agree": 0, "disagree": 0, "too_close_to_tell": 3}, "mean_difference": 0.0333, "mean_absolute_difference_as_percent_of_the_mean_size": 6.8, "mean_absolute_difference_in_changes_between_members_as_percent_of_their_mean_size": 50.0}, "rev-vdW-DF2 against r²SCAN+rVV10": {"on_each_member's_sign": {"agree": 3, "disagree": 0}, "on_each_pair's_order": {"agree": 1, "disagree": 0, "too_close_to_tell": 2}, "mean_difference": 0.0267, "mean_absolute_difference_as_percent_of_the_mean_size": 5.5, "mean_absolute_difference_in_changes_between_members_as_percent_of_their_mean_size": 33.3}, "CCSD(T) on a cluster against r²SCAN+rVV10": {"on_each_member's_sign": {"agree": 3, "disagree": 0}, "on_each_pair's_order": {"agree": 1, "disagree": 0, "too_close_to_tell": 2}, "mean_difference": 0.07, "mean_absolute_difference_as_percent_of_the_mean_size": 14.4, "mean_absolute_difference_in_changes_between_members_as_percent_of_their_mean_size": 33.3}, "RPBE against r²SCAN+rVV10": {"on_each_member's_sign": {"agree": 3, "disagree": 0}, "on_each_pair's_order": {"agree": 1, "disagree": 0, "too_close_to_tell": 2}, "mean_difference": 0.283, "mean_absolute_difference_as_percent_of_the_mean_size": 58.2, "mean_absolute_difference_in_changes_between_members_as_percent_of_their_mean_size": 116.7}, "ωB97M-V on a cluster against r²SCAN+rVV10": {"on_each_member's_sign": {"agree": 3, "disagree": 0}, "on_each_pair's_order": {"agree": 2, "disagree": 0, "too_close_to_tell": 1}, "mean_difference": 0.0533, "mean_absolute_difference_as_percent_of_the_mean_size": 11.0, "mean_absolute_difference_in_changes_between_members_as_percent_of_their_mean_size": 16.7}}}, {"quantity": "the reaction energy, in eV", "methods_and_checks": ["Plane-wave PAW DFT on slabs in VASP 6.6.1, with no zero-point terms. A learned potential proposed the structures, r²SCAN+rVV10 converged them, and any other method is a single point on those. Where 17 saddles from the same search were set against experiments, mostly for small molecules on silicon and metals, r²SCAN+rVV10's energy from the gas was off by 0.38 eV on average (70% of their mean size), and too low in 16. Against seven measured activation energies of eliminations from silanes, halodisilanes and germanes in the gas, r²SCAN+rVV10 with zero-point terms was off by 0.18 eV on average (8%), and missed our mark on the changes between like reactions (0.28 eV off, or about 100% of their mean size). On those molecules ωB97M-V (7%) and CCSD(T) (5%) met our marks. The highest step of one atom's removal didn't predict the measured activation energies of eight whole etches of Si and SiO₂, and missed our mark. Three of those, all by halogens or their atoms, had a stage for which no path to a stable product was found, and the other five were off by 0.8 eV on average (about 80%). These checks, and any counts of repeated searches, are from calculations in our DFT code, another code. The quickest 26 of 28 steps that were searched afresh in both codes had the same sort of outcome, though in one a search found only a part of the path. Their r²SCAN+rVV10 barriers and other energies differed by a mean 0.018 eV (under 2%), and by at most 0.05 eV but for two reaction energies (0.13 and 0.28 eV), whose searches probably found different products. The other 2 weren't compared. RPBE has no dispersion term, so can put a state that dispersion binds, as it does a large adsorbed molecule, far too high. The methods' agreement is therefore also counted without it. A value “on a cluster” is a hybrid's on the slab, corrected to the named method on a cluster that is cut from it, and so isn't independent of that hybrid's."], "members": [{"member": "0, (*Si)₃Si(OH), bond to *Si (a back bond)", "r²SCAN+rVV10": -0.19, "CCSD(T) on a cluster": -0.12, "HSE06-D3(BJ)": -0.03, "rev-vdW-DF2": -0.1, "RPBE": 0.46, "ωB97M-V on a cluster": -0.23}, {"member": "1, (*Si)₂Si(OH)₂, bond to *Si (a back bond)", "note": "It's to the lowest product found. The path's own is -0.74 eV in r²SCAN+rVV10.", "r²SCAN+rVV10": -0.8, "HSE06-D3(BJ)": -0.63, "rev-vdW-DF2": -0.66, "RPBE": -0.27}, {"member": "2, (*Si)Si(OH)₃, bond to *Si (a back bond)", "note": "Earlier steps left its group in a pit, and the value includes the relief of any strain there.", "r²SCAN+rVV10": -1.39, "CCSD(T) on a cluster": -1.44, "HSE06-D3(BJ)": -1.22, "rev-vdW-DF2": -1.2, "RPBE": -1.84, "ωB97M-V on a cluster": -1.45}], "agreement": {"margin": 0.03, "all methods but CCSD(T) on a cluster and RPBE and ωB97M-V on a cluster": {"on_each_member's_sign": {"agree": 2, "disagree": 0, "too_close_to_tell": 1}, "on_each_pair's_order": {"agree": 3, "disagree": 0}}, "all methods": {"on_each_member's_sign": {"agree": 2, "disagree": 1}, "on_each_pair's_order": {"agree": 3, "disagree": 0}}, "HSE06-D3(BJ) against r²SCAN+rVV10": {"on_each_member's_sign": {"agree": 2, "disagree": 0, "too_close_to_tell": 1}, "on_each_pair's_order": {"agree": 3, "disagree": 0}, "mean_difference": 0.167, "mean_absolute_difference_as_percent_of_the_mean_size": 21.0, "mean_absolute_difference_in_changes_between_members_as_percent_of_their_mean_size": 0.8}, "rev-vdW-DF2 against r²SCAN+rVV10": {"on_each_member's_sign": {"agree": 3, "disagree": 0}, "on_each_pair's_order": {"agree": 3, "disagree": 0}, "mean_difference": 0.14, "mean_absolute_difference_as_percent_of_the_mean_size": 17.6, "mean_absolute_difference_in_changes_between_members_as_percent_of_their_mean_size": 8.3}, "RPBE against r²SCAN+rVV10": {"on_each_member's_sign": {"agree": 2, "disagree": 1}, "on_each_pair's_order": {"agree": 3, "disagree": 0}, "mean_difference": 0.243, "mean_absolute_difference_as_percent_of_the_mean_size": 68.5, "mean_absolute_difference_in_changes_between_members_as_percent_of_their_mean_size": 91.7}, "CCSD(T) on a cluster against r²SCAN+rVV10": {"on_each_member's_sign": {"agree": 2, "disagree": 0}, "on_each_pair's_order": {"agree": 1, "disagree": 0}, "mean_difference": 0.01, "mean_absolute_difference_as_percent_of_the_mean_size": 7.6, "mean_absolute_difference_in_changes_between_members_as_percent_of_their_mean_size": 10.0}, "ωB97M-V on a cluster against r²SCAN+rVV10": {"on_each_member's_sign": {"agree": 2, "disagree": 0}, "on_each_pair's_order": {"agree": 1, "disagree": 0}, "mean_difference": -0.05, "mean_absolute_difference_as_percent_of_the_mean_size": 6.3, "mean_absolute_difference_in_changes_between_members_as_percent_of_their_mean_size": 1.7}}}]}